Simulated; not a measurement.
{"material": "amorphous Al₀.₆Ge₀.₄O₁.₇ on GaN", "family": "amorphous insulators on GaN and silicon carbide", "design": {"channel": "GaN", "host": "Al", "guest": "Ge", "share": 0.4, "nitrogen": 0}, "what": "one cell of amorphous Al₀.₆Ge₀.₄O₁.₇", "formula": "Al26Ge17O73", "method": "Quenched from the melt with the learned potential PET-MAD, which also gave the vibrations, and relaxed with its cell in r²SCAN (our DFT code). The gap with vibrations is from one snapshot, so its difference from the gap at rest is noisy. A gap is at Γ. It passes over one filled level for every 20 anions, and up to as many empty ones that are spread over fewer than ten atoms. The optical permittivity is from r²SCAN in VASP.", "check_against_measurements": {"summary": "Barriers for holes were compared with 18 photoemission values from three groups, mostly of simple oxides on GaN. A change of insulator within one group's values was 0.63 eV off, against 1.03 eV for predicting no change, but among the metal oxides alone it was hardly better than predicting no change. Barriers for electrons failed the same check (1.6 eV off, no better than no change), and oxynitrides, the interface's own dipole and the other properties are unchecked.", "properties": {"barrier for holes": {"bar": "missed, with an error in a change of 0.63 eV, where 0.5 was allowed and predicting no change gives 1.03", "least_change_taken_as_resolved": "0.65 eV"}}, "failed": {"barrier for electrons": "an error in a change of 1.63 eV, against a bar of 0.50 and 1.60 for predicting no change"}}, "known_limit": "Against 12 measured cases on GaN and SiC, ten of this method's conduction edges were within about 0.8 eV, as often high as low. MgO's was about 3 eV too low, and that of an oxide of Al and Ti 1.5 eV too high. So a change in the barrier for electrons between insulators was no better than predicting none.", "caveats": ["By our own rule, a cell is partly crystallised if its cations' strongest Bragg peak is over half a perfect crystal's. Glassy ones have 0.15 to 0.4 of it, and some lie between.", "The hybrid's gaps of these glasses can miss those of real films by about 2 eV either way. Silica's is 9.9 eV against a measured 8.9 (Afanas'ev and Stesmans, 2000), and MgO's barriers on GaN are 2.3 eV for holes and 0.1 for electrons, against a measured 1.2 and 2.8 (Supardan and colleagues, 2019)."], "quench_ps": 15.3, "partly_crystallised": false, "density_g_cm3": 3.278, "optical_permittivity_zz": 2.621, "gap_ev": {"r2scan": 3.951, "hse06": 5.132, "dielectric_dependent_pbe0": 7.273, "dielectric_dependent_pbe0_with_vibrations": 6.921}, "cations": {"Al": {"anions_around": 4.385, "median_bond_angstrom": 1.79}, "Ge": {"anions_around": 4.176, "median_bond_angstrom": 1.765}}, "largest_force_left_ev_angstrom": 0.033, "structure_from_learned_potential": {"lattice_angstrom": [[11.654, 0.0, 0.0], [0.0, 11.654, 0.0], [0.0, 0.0, 11.654]], "sites_fractional": [["O", 0.3897, 0.7418, 0.3924], ["O", 0.244, 0.9928, 0.329], ["O", 0.803, 0.6425, 0.6416], ["O", 0.3208, 0.521, 0.3394], ["Al", 0.6974, 0.7891, 0.05], ["Al", 0.9083, 0.0082, 0.4621], ["Al", 0.4661, 0.7806, 0.5256], ["Al", 0.0448, 0.2807, 0.2391], ["O", 0.662, 0.0906, 0.2243], ["O", 0.9108, 0.4443, 0.527], ["O", 0.1598, 0.0875, 0.9599], ["Al", 0.6263, 0.9433, 0.193], ["O", 0.0584, 0.3165, 0.3849], ["O", 0.124, 0.407, 0.8413], ["Al", 0.2968, 0.449, 0.06], ["Ge", 0.9712, 0.4124, 0.9136], ["Al", 0.745, 0.7714, 0.5632], ["O", 0.9822, 0.5922, 0.2272], ["O", 0.9318, 0.4467, 0.7672], ["Al", 0.9643, 0.2887, 0.5023], ["O", 0.9708, 0.6892, 0.4501], ["Al", 0.6818, 0.6191, 0.2177], ["O", 0.9619, 0.8372, 0.2481], ["Al", 0.5325, 0.1549, 0.827], ["O", 0.509, 0.2021, 0.9688], ["O", 0.3683, 0.8569, 0.1812], ["Al", 0.2813, 0.1325, 0.2884], ["O", 0.5256, 0.3848, 0.3384], ["O", 0.2973, 0.3326, 0.7259], ["O", 0.9131, 0.2683, 0.1753], ["O", 0.5443, 0.2906, 0.7636], ["O", 0.129, 0.4098, 0.2044], ["O", 0.5456, 0.911, 0.3189], ["Al", 0.1991, 0.4137, 0.3486], ["O", 0.4214, 0.4341, 0.1386], ["O", 0.7157, 0.4095, 0.6884], ["O", 0.2916, 0.2856, 0.3438], ["O", 0.7612, 0.9012, 0.13], ["O", 0.7366, 0.6482, 0.0744], ["Al", 0.8882, 0.9533, 0.1901], ["Ge", 0.8616, 0.2498, 0.0371], ["Ge", 0.3756, 0.9521, 0.7963], ["O", 0.6099, 0.7496, 0.5104], ["Ge", 0.0728, 0.4129, 0.6983], ["O", 0.5408, 0.005, 0.0775], ["O", 0.0358, 0.8864, 0.9012], ["O", 0.85, 0.8692, 0.5039], ["O", 0.7427, 0.2823, 0.3421], ["Ge", 0.62, 0.455, 0.793], ["O", 0.7762, 0.6799, 0.3153], ["Ge", 0.3923, 0.9701, 0.0768], ["Al", 0.7226, 0.5095, 0.0088], ["Ge", 0.7421, 0.136, 0.3512], ["O", 0.1803, 0.7417, 0.2942], ["O", 0.5819, 0.7961, 0.1483], ["O", 0.8263, 0.399, 0.9832], ["O", 0.3743, 0.7046, 0.6204], ["O", 0.2619, 0.9048, 0.713], ["Ge", 0.5163, 0.0145, 0.429], ["Al", 0.612, 0.1503, 0.0793], ["O", 0.4056, 0.0941, 0.7768], ["Ge", 0.0844, 0.5408, 0.1327], ["O", 0.1486, 0.1768, 0.2058], ["Al", 0.0223, 0.5509, 0.501], ["O", 0.0068, 0.5235, 0.0066], ["O", 0.0541, 0.2878, 0.6244], ["O", 0.9819, 0.2629, 0.9447], ["O", 0.9979, 0.8292, 0.6736], ["Ge", 0.0241, 0.8209, 0.5276], ["O", 0.4947, 0.8605, 0.7717], ["O", 0.0931, 0.5426, 0.6328], ["O", 0.1405, 0.5386, 0.4141], ["Al", 0.4982, 0.3497, 0.0217], ["Al", 0.4787, 0.7736, 0.2674], ["O", 0.4937, 0.4974, 0.7204], ["O", 0.6942, 0.8102, 0.9045], ["Al", 0.2102, 0.1724, 0.0676], ["O", 0.4545, 0.935, 0.5347], ["O", 0.4333, 0.1308, 0.3681], ["O", 0.9149, 0.6945, 0.8508], ["O", 0.1649, 0.8996, 0.1081], ["Al", 0.4327, 0.2824, 0.4049], ["Al", 0.6488, 0.3538, 0.2523], ["Ge", 0.2467, 0.7603, 0.668], ["Al", 0.8298, 0.4927, 0.6521], ["Al", 0.2632, 0.3492, 0.8678], ["Al", 0.7771, 0.7025, 0.7925], ["O", 0.5344, 0.6241, 0.2618], ["O", 0.2211, 0.5748, 0.0857], ["O", 0.696, 0.474, 0.1761], ["Ge", 0.0332, 0.7712, 0.8078], ["Al", 0.2531, 0.6573, 0.3974], ["O", 0.7489, 0.1612, 0.0145], ["O", 0.605, 0.429, 0.9481], ["Ge", 0.6352, 0.9049, 0.7981], ["O", 0.6519, 0.0766, 0.4594], ["O", 0.442, 0.3158, 0.5437], ["O", 0.1679, 0.7046, 0.7857], ["O", 0.1701, 0.7509, 0.5322], ["O", 0.7289, 0.8303, 0.7056], ["Al", 0.4508, 0.4992, 0.272], ["Ge", 0.4369, 0.3611, 0.6811], ["O", 0.0476, 0.9542, 0.4676], ["O", 0.8529, 0.0313, 0.3184], ["O", 0.7103, 0.5755, 0.8531], ["Ge", 0.921, 0.7074, 0.301], ["O", 0.3471, 0.9234, 0.9449], ["O", 0.2302, 0.3106, 0.0162], ["Ge", 0.0779, 0.9747, 0.0103], ["Ge", 0.2196, 0.8742, 0.2444], ["O", 0.5826, 0.2844, 0.1394], ["O", 0.885, 0.1585, 0.4856], ["O", 0.6419, 0.05, 0.819], ["O", 0.9623, 0.0287, 0.0873], ["O", 0.3789, 0.4221, 0.9325], ["O", 0.3338, 0.101, 0.1341]]}, "structure_after_r2scan": {"lattice_angstrom": [[11.787, -0.033, -0.04], [-0.033, 11.267, -0.066], [-0.04, -0.066, 11.842]], "sites_fractional": [["O", 0.3869, 0.7456, 0.3958], ["O", 0.2378, 0.9866, 0.3226], ["O", 0.8017, 0.6389, 0.6416], ["O", 0.3181, 0.5201, 0.3378], ["Al", 0.705, 0.7969, 0.0462], ["Al", 0.8971, 0.0037, 0.4603], ["Al", 0.4645, 0.7777, 0.5284], ["Al", 0.0434, 0.2764, 0.2383], ["O", 0.6617, 0.0969, 0.2297], ["O", 0.9102, 0.4404, 0.5281], ["O", 0.1698, 0.0829, 0.965], ["Al", 0.6342, 0.9436, 0.2006], ["O", 0.0553, 0.31, 0.383], ["O", 0.1223, 0.3956, 0.8385], ["Al", 0.3004, 0.458, 0.0553], ["Ge", 0.9723, 0.4085, 0.9118], ["Al", 0.7392, 0.7681, 0.5645], ["O", 0.9792, 0.5889, 0.2238], ["O", 0.9327, 0.44, 0.7662], ["Al", 0.9637, 0.2856, 0.4992], ["O", 0.9708, 0.6881, 0.448], ["Al", 0.6738, 0.6374, 0.2087], ["O", 0.964, 0.8387, 0.2505], ["Al", 0.5281, 0.1584, 0.8302], ["O", 0.5102, 0.1997, 0.972], ["O", 0.3716, 0.8516, 0.1805], ["Al", 0.281, 0.13, 0.2891], ["O", 0.5218, 0.3833, 0.3361], ["O", 0.2975, 0.3438, 0.725], ["O", 0.9138, 0.2636, 0.1737], ["O", 0.5379, 0.2956, 0.7652], ["O", 0.1264, 0.4095, 0.2075], ["O", 0.5491, 0.9107, 0.3209], ["Al", 0.1971, 0.4119, 0.348], ["O", 0.4209, 0.4386, 0.1359], ["O", 0.7166, 0.4015, 0.6937], ["O", 0.2899, 0.2836, 0.3479], ["O", 0.7655, 0.9104, 0.1294], ["O", 0.7486, 0.6546, 0.0699], ["Al", 0.8934, 0.9574, 0.1904], ["Ge", 0.8622, 0.2464, 0.0372], ["Ge", 0.3745, 0.9502, 0.8035], ["O", 0.605, 0.7416, 0.5148], ["Ge", 0.0719, 0.4057, 0.6982], ["O", 0.5461, 0.9988, 0.0834], ["O", 0.0388, 0.8933, 0.8908], ["O", 0.8353, 0.8698, 0.5034], ["O", 0.7451, 0.2971, 0.3383], ["Ge", 0.6216, 0.4541, 0.7942], ["O", 0.7743, 0.6827, 0.311], ["Ge", 0.3987, 0.9686, 0.0792], ["Al", 0.7243, 0.5115, 0.0095], ["Ge", 0.7454, 0.1461, 0.3546], ["O", 0.1804, 0.7332, 0.2924], ["O", 0.5977, 0.787, 0.1567], ["O", 0.8305, 0.4008, 0.9858], ["O", 0.3699, 0.6983, 0.6174], ["O", 0.263, 0.9045, 0.7172], ["Ge", 0.52, 0.0171, 0.4311], ["Al", 0.6141, 0.1505, 0.0821], ["O", 0.3981, 0.0986, 0.7879], ["Ge", 0.0856, 0.5419, 0.1333], ["O", 0.1517, 0.1754, 0.2039], ["Al", 0.0229, 0.548, 0.503], ["O", 0.0193, 0.5213, 0.0026], ["O", 0.0529, 0.2792, 0.6193], ["O", 0.9787, 0.2545, 0.9442], ["O", 0.9969, 0.8268, 0.6683], ["Ge", 0.0294, 0.8205, 0.5264], ["O", 0.4925, 0.8581, 0.773], ["O", 0.0907, 0.5401, 0.634], ["O", 0.142, 0.5358, 0.4209], ["Al", 0.4996, 0.3532, 0.023], ["Al", 0.4766, 0.7743, 0.2743], ["O", 0.5003, 0.508, 0.7208], ["O", 0.6939, 0.8172, 0.9041], ["Al", 0.2158, 0.1747, 0.0703], ["O", 0.4607, 0.9376, 0.5373], ["O", 0.4308, 0.1283, 0.3701], ["O", 0.9156, 0.6946, 0.8457], ["O", 0.1623, 0.8786, 0.1003], ["Al", 0.4304, 0.2842, 0.408], ["Al", 0.6462, 0.3624, 0.251], ["Ge", 0.2462, 0.7571, 0.6676], ["Al", 0.8293, 0.4853, 0.6532], ["Al", 0.2645, 0.3499, 0.8665], ["Al", 0.7786, 0.7024, 0.7897], ["O", 0.5305, 0.6257, 0.2672], ["O", 0.2212, 0.5814, 0.0906], ["O", 0.6861, 0.4847, 0.1699], ["Ge", 0.0334, 0.7708, 0.8017], ["Al", 0.2532, 0.657, 0.3994], ["O", 0.7479, 0.157, 0.0166], ["O", 0.6065, 0.4296, 0.9478], ["Ge", 0.6319, 0.9058, 0.7968], ["O", 0.6509, 0.0879, 0.4586], ["O", 0.4409, 0.3231, 0.5448], ["O", 0.1666, 0.701, 0.782], ["O", 0.1721, 0.7539, 0.5314], ["O", 0.7238, 0.8291, 0.7059], ["Al", 0.4462, 0.4989, 0.2715], ["Ge", 0.4355, 0.3709, 0.6808], ["O", 0.0382, 0.9585, 0.4683], ["O", 0.8507, 0.0331, 0.3165], ["O", 0.7122, 0.5767, 0.8531], ["Ge", 0.918, 0.7054, 0.3001], ["O", 0.3546, 0.9163, 0.9497], ["O", 0.2315, 0.3155, 0.015], ["Ge", 0.0825, 0.9695, 0.0093], ["Ge", 0.2189, 0.8655, 0.2353], ["O", 0.5825, 0.2885, 0.1389], ["O", 0.8724, 0.1604, 0.4821], ["O", 0.6378, 0.0561, 0.8126], ["O", 0.97, 0.0265, 0.0866], ["O", 0.3805, 0.4258, 0.9309], ["O", 0.338, 0.1012, 0.1375]]}, "run_times": ["r²SCAN and HSE06 on the channel's crystal in our DFT code (4 atoms): 11 s on 16 vCPUs (Intel Xeon).", "melt, quench and vibrations of the glass with PET-MAD, 6 runs (116 atoms): 2,377 to 3,209 s each on 4 vCPUs (AMD EPYC).", "r²SCAN relaxation of the glass in our DFT code, 6 runs (116 atoms): 170 to 387 s each on 16 vCPUs (AMD EPYC, Intel Xeon).", "levels of the glass in our DFT code, once with HSE06 and twice with dielectric-dependent PBE0, 6 runs (116 atoms): 204 to 743 s each on 16 vCPUs (AMD EPYC, Intel Xeon).", "melt and quench of the insulator on the channel with PET-MAD, 10 runs (304 atoms): 1,402 to 1,992 s each on 16 vCPUs (AMD EPYC).", "r²SCAN relaxation of the stack in our DFT code, 10 runs (394 atoms): 361 to 663 s each on 16 vCPUs (AMD EPYC, Intel Xeon)."]}